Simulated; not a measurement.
{"formula": "YVO2(SeO3)2", "space_group": "Aem2", "property": "lattice thermal conductivity", "of": {"temperature_K": 300}, "method": {"name": "harmonic phonons by finite displacements in r²SCAN", "program": "Our DFT code for the forces and phonopy 4.13 for the interpolation, with our own scripts for the force constants and sums", "known_error": "In our tests of r²SCAN, 11 of 136 crystals with a measured structure had an imaginary mode, and in 7 crystals whose lowest mode was at 20i to 73i cm⁻¹, VASP's lay within 9 cm⁻¹ of it."}, "notes": ["The remaining notes are on the crystal's structure and ground state.", "The gap in r²SCAN is typically 20 to 30% too narrow, by our tests."], "values": {"conductivity_W_per_m_K": null}, "structure": {"cell": {"a": 10.58, "b": 7.255, "c": 8.055}, "sites": [["Y", "4a", 0, 0, 0], ["V", "4b", 0.5, 0, 0.0095], ["Se", "4c", 0.2021, 0.25, 0.311], ["Se", "4c", 0.2738, 0.25, 0.8523], ["O", "4b", 0.5, 0, 0.2079], ["O", "4c", 0.1229, 0.25, 0.9269], ["O", "4c", 0.1375, 0.25, 0.5093], ["O", "4c", 0.4664, 0.25, 0.4711], ["O", "8d", 0.1122, 0.0697, 0.2433], ["O", "8d", 0.3242, 0.0626, 0.9665]], "relaxed_in": "r²SCAN", "starting_structure": "a measured one from the Crystallography Open Database"}, "ground_state": {"method": "r²SCAN", "program": "our DFT code", "energy_above_hull_meV_per_atom": 14, "magnetic_order": "none"}, "notes_on_the_results": {"notes": ["No conductivity was calculated, since the Boltzmann equation needs every phonon to be real.", "There are imaginary modes at 4 of the 6 wavevectors that were calculated. The lowest calculated mode is 415i cm⁻¹ at Γ. It has 52% of its kinetic energy on V and 47% on O, and moves the atoms mostly along b. O moves furthest. So the crystal would distort at 0 K."]}, "run_times": {"this_property": ["Our DFT code, r²SCAN single point (24 atoms, 128 k-points): 64 s on 4 vCPUs (AMD EPYC).", "Our DFT code, r²SCAN single point, 181 runs: from 25 s (24 atoms, 128 k-points) to 1.8 min (48 atoms, 64 k-points) on 16 vCPUs (AMD EPYC), summing to 3.3 h.", "Our DFT code, r²SCAN DFPT permittivity and Born charges with their ground state (24 atoms, 72 k-points, further k-points of its own for the field's response): 84 s on 16 vCPUs (AMD EPYC).", "phonopy, phonon spectrum and thermal properties from given force constants (24 atoms): 5 s on 4 vCPUs (AMD EPYC).", "phonopy, phonon density of states from given force constants (24 atoms): 3 s on 4 vCPUs (AMD EPYC).", "Together these used 53 vCPU-hours."]}}